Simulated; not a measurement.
{"material": "amorphous Si₆₈Al₂₁Y₁₁ oxide", "nominal_atomic_percent": {"Al": 7.39, "O": 64.79, "Si": 23.94, "Y": 3.87}, "how_its_cells_were_made": "The learned potential PET-MAD-S 1.6 cooled 6 melts of about 100 atoms (starting temperature 3900 to 4300 K) at 87 to 95 K/ps, with its pressure corrected to DFT's, to 45% of their starting temperature, and then to 300 K in a few ps. VASP, in r²SCAN+rVV10 without spin, then relaxed each glass's atoms and volume at 0 K. Springs kept the hot anions from pairing. So fast a quench leaves more disorder than a real glass has, and the composition may really crystallise or unmix.", "cell": "Number 4 of 6. One cell's values scatter about the glass's.", "atoms_in_the_cell": {"Al": 8, "O": 66, "Si": 24, "Y": 4}, "structure": {"method": "A learned potential's quench, last relaxed in r²SCAN+rVV10 by our DFT code.", "cubic_cell_side_angstrom": 11.215, "positions_angstrom": {"Al": [[3.74, 9.63, 0.53], [11.15, 4.42, 0.92], [5.94, 7.02, 0.67], [2.93, 8.54, 9.13], [4.97, 4.38, 0.9], [7.17, 0.14, 9.41], [6.57, 4.48, 9.66], [3.33, 1.02, 5.07]], "O": [[8.3, 8.47, 7.69], [6.67, 6.62, 5.51], [6.49, 6.08, 10.49], [5.82, 5.69, 1.82], [1.77, 4.81, 9.4], [2.53, 9.19, 10.62], [4.43, 0.07, 6.07], [10.71, 4.18, 8.0], [4.06, 5.17, 5.66], [0.78, 9.89, 3.67], [3.59, 10.63, 1.89], [2.4, 6.39, 0.24], [8.11, 5.33, 4.03], [0.23, 9.7, 6.14], [0.9, 0.62, 10.57], [10.75, 9.07, 1.55], [7.04, 2.06, 2.19], [7.11, 9.68, 9.88], [2.29, 3.93, 4.26], [1.95, 4.34, 6.91], [11.21, 2.79, 0.43], [3.95, 3.86, 2.22], [11.2, 7.3, 3.34], [3.7, 2.53, 6.04], [4.81, 1.63, 0.97], [3.19, 6.15, 2.85], [9.02, 7.99, 10.26], [8.94, 10.45, 2.98], [10.71, 5.56, 10.94], [6.34, 3.52, 0.1], [2.14, 1.57, 1.49], [8.53, 5.08, 6.74], [10.64, 4.95, 4.34], [3.2, 0.96, 9.31], [9.58, 4.71, 1.89], [7.63, 0.91, 4.58], [1.7, 0.58, 5.24], [10.31, 0.43, 4.83], [6.2, 9.56, 6.81], [3.86, 8.57, 5.98], [9.98, 6.6, 8.33], [8.45, 9.9, 5.54], [1.22, 11.01, 8.12], [8.03, 11.21, 7.85], [4.04, 9.8, 8.29], [3.41, 6.82, 9.0], [1.2, 2.36, 8.53], [0.97, 6.68, 5.68], [7.32, 8.07, 0.89], [1.28, 4.61, 1.97], [8.86, 10.29, 0.41], [9.51, 7.07, 5.36], [3.92, 1.39, 3.51], [6.02, 3.61, 8.27], [4.38, 7.9, 1.04], [5.65, 0.67, 8.62], [7.22, 1.15, 10.83], [10.6, 9.23, 8.63], [8.39, 4.71, 9.37], [8.94, 2.92, 3.74], [6.37, 3.17, 4.64], [4.16, 4.74, 10.61], [10.85, 0.5, 1.62], [1.72, 8.43, 7.89], [2.03, 8.33, 2.02], [4.83, 10.49, 10.7]], "Si": [[0.49, 10.81, 4.97], [8.01, 9.07, 11.02], [4.63, 9.78, 6.65], [7.43, 2.3, 3.75], [8.19, 6.14, 5.52], [6.38, 1.95, 0.7], [9.49, 8.08, 8.68], [9.88, 10.44, 1.65], [10.93, 6.52, 4.74], [7.77, 9.84, 7.0], [0.59, 8.64, 2.69], [9.39, 5.1, 8.13], [0.69, 1.41, 0.76], [2.94, 5.66, 10.1], [0.62, 9.6, 7.68], [2.99, 3.95, 5.71], [3.62, 1.02, 1.98], [8.85, 11.04, 4.48], [1.07, 3.92, 8.24], [9.38, 4.44, 3.46], [1.59, 0.95, 9.17], [2.96, 7.13, 1.55], [4.4, 11.12, 9.31], [2.6, 4.55, 2.79]], "Y": [[8.79, 5.97, 0.11], [5.71, 5.3, 4.1], [5.8, 2.17, 6.85], [2.8, 6.85, 6.61]]}}, "density": {"method": "The volume that VASP's r²SCAN+rVV10 gave after the learned potential's quench.", "known_error": "It was 4% from the measured density (root mean square) in 45 oxide glasses and dense films.", "g_per_cm3": 2.71}, "thermal_conductivity": {"method": "Calculated by the harmonic theory of Allen and Feldman, in r²SCAN+rVV10 without spin, by our plane-wave PAW DFT code. That relaxed the cell's atoms again at its volume, to 0.003 eV/Å, and found its force constants by perturbation theory, at 500 eV and Γ. They were interpolated to 4×4×4 wavevectors, with the long-ranged forces of the Born charges. A mode's diffusivity sums its couplings to the others by the heat flux, and we gave that sum's delta function a Gaussian's standard deviation of 1.4 meV, which is four spacings of the lower half of the modes. The modes have Bose–Einstein statistics, and the structure is frozen at every temperature. Anharmonicity, the long free paths of sound waves, any electrons' heat and a film's interfaces are left out.", "known_error": "It usually reads low, and it failed its check on films. For about 55 bulk oxide glasses at room temperature, it gave a median 0.8 of the measured value, and 0.65 to 1.1 for eight in ten. About a quarter of those were measured as diffusivities, which we multiplied by our own heat capacities. For 19 oxide and nitride films the median was 0.8 too, but that range was 0.5 to 1.6, and it predicted the changes between one laboratory's films no better than assuming none. In–Zn and In–Ga–Zn oxides read 0.45 to 0.75, and no oxide of Hf or Zr could be checked. Other temperatures are nearly unchecked, and the cold values can be much lower still, as Si₃N₄'s was at 100 K.", "at_300_k_w_per_m_k": 0.921, "along_x_y_and_z_at_300_k_w_per_m_k": [0.938, 0.906, 0.919], "by_temperature_w_per_m_k": {"100 K": 0.459, "150 K": 0.639, "200 K": 0.764, "250 K": 0.854, "300 K": 0.921, "400 K": 1.01, "500 K": 1.07, "600 K": 1.1}}, "dielectric_response": {"method": "Perturbation theory in r²SCAN+rVV10 by our DFT code, on a shifted 2×2×2 mesh, with the ions' part from the harmonic modes at Γ. One soft mode can dominate that part in a cell.", "known_error": "These weren't themselves checked against measurements. In 356 oxide cells both constants were a median 2% above those of a method in VASP, whose static constant erred by about 25% against measured oxides. That one was 1.6 to 1.8 times too high for five of nine films with much La or Zr, and only 0.4 to 0.6 of the four highest measured constants, those of Nb₂O₅, SrTa₂O₆, LaLuO₃ and a bismuth borate.", "electronic_dielectric_constant": 2.44, "static_dielectric_constant": 5.65, "mean_born_charges_e": {"Al": 2.65, "O": -1.71, "Si": 3.25, "Y": 3.46}}, "run_times": ["r²SCAN+rVV10 relaxation, perturbation theory with a field and Allen–Feldman sums in our DFT code (102 atoms): 519 s on 16 vCPUs (AMD EPYC)."]}